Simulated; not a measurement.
{"formula": "NaY(PO4)F", "space_group": "C2/m", "property": "point defect", "of": {"defect": "F on O's site", "site": ["O", "4i", 0.2411, 0, 0.992]}, "method": {"name": "r²SCAN supercell at one k-point, searched from several starting structures in PBEsol, corrected for its size, and set against HSE06's band edges", "program": "VASP 6.6.1, with our DFT code for the band edges and the permittivity, and pydefect 0.10.1 for the correction"}, "notes": ["Only the nearest neighbours are listed, so longer bonds may be left out.", "The remaining notes are on the crystal's structure and ground state.", "The gap in r²SCAN is typically 20 to 30% too narrow, by our tests."], "caution": "Some of these results are doubtful; see the notes after them.", "values": {"stable_charges": null, "transition_levels": null, "formation_energy_with_fermi_level_at_valence_band_top_eV": null, "formation_energy_with_fermi_level_in_mid_gap_eV": null}, "structure": {"cell": {"a": 8.916, "b": 6.936, "c": 6.472, "beta": 105.99}, "sites": [["Na", "4g", 0, 0.205, 0], ["Y", "4i", 0.2172, 0, 0.6175], ["P", "4i", 0.346, 0, 0.2233], ["O", "4i", 0.2411, 0, 0.992], ["O", "4i", 0.4821, 0, 0.7744], ["O", "8j", 0.1938, 0.3243, 0.6544], ["F", "4i", 0.0192, 0, 0.3096]], "relaxed_in": "r²SCAN", "starting_structure": "a calculated one from the Materials Project"}, "ground_state": {"method": "r²SCAN", "program": "our DFT code", "energy_above_hull_meV_per_atom": 2, "magnetic_order": "none"}, "notes_on_the_results": {"notes": ["Charges from +1 to −3 were calculated, in a supercell of 64 atoms whose images lie 9.5 Å apart. There, at one mean-value k-point, away from Γ, VASP relaxed 19 defect structures with PBEsol, and then, with r²SCAN, the best at each charge that the defect held. A relaxation stops, often at its first step in the second functional, once it is predicted to gain under 4 meV more in the first or 8 meV in the second, and that gain is counted. One that runs out of steps may have up to 50 meV left. The size correction (after Kumagai and Oba) uses a static permittivity of 8.4 to 12.1 by axis. Of three sites it is on the one that is lowest at a charge of +1, by 0.18 and 0.22 eV in PBEsol. Its other charges were started only there, and on another site its levels may differ.", "The band edges are HSE06's, by our DFT code, 7.5 eV apart. Aligned by the mean electrostatic potential, HSE06's valence-band top lies 0.84 eV below r²SCAN's, and its conduction-band bottom 0.23 eV above r²SCAN's, whose gap is 6.44 eV with the supercell's settings. Unless it is said below, a deep level stays put while those edges move, so its depth changes by that edge's shift.", "The defect's levels aren't settled, since at a charge of −3 the whole cell rearranged. Started from the same rearrangement, the perfect supercell gains nothing that matters in PBEsol, so the rearrangement is the defect's own, and reaches too far for this cell.", "The study goes on without counting those runs of the defect, so none of the numbers below is settled. That leaves no calculated state at a charge of −3, though one there may be stable. It may lie far lower, so any formation energy below may be far too high, and any charge beyond those that were calculated is a guess. As the Fermi level rises through the gap, the defect's charge goes from +1 to −1. (+1/−1) lies 4.98 eV above the valence-band top and 2.53 eV below the conduction-band bottom. It takes more than one electron at once (negative U), and there the charge 0 lies 0.54 eV higher. A missing state could only deepen the donor level.", "At a charge of +1, it has 1 P at 1.63 Å, where O had 1 P at 1.53 Å. At a charge of −1, it has 1 Y at 2.10 Å, 4 Na at 2.38 to 2.51 Å, 1 F at 2.42 Å and 2 O at 2.52 Å, where O had 1 P at 1.53 Å, 2 O at 2.52 Å, 2 Na at 2.59 Å and 1 F at 2.59 Å (of which 1 P is now 2.72 Å away), and lies 0.4 Å off the site, and one P atom has moved 0.8 Å away from the defect's site.", "Formation energy, not settled: 1.02 eV with the Fermi level in mid-gap (−2.74 eV at the valence-band top and −0.29 eV at the conduction-band bottom), under the conditions of growth that favour the defect most, with chemical potentials, counted from the elements at 0 K, of −4.00 eV for F and −3.41 eV for O, in equilibrium with elemental P, solid NaF from the Materials Project, solid YPO₄ from the Materials Project, solid NaYF₄ from the Materials Project and solid Na₄P₂O₇ from the Materials Project. Under the conditions that favour it least, it costs 1.74 eV more. Where the energy is below zero, the defect would form until it had moved the Fermi level. These energies put the crystal 2 meV per atom above its competing phases of other formulas, which is within the functional's error, so it is taken as level with them, which narrows the chemical potentials' range or fixes them.", "These further numbers aren't settled. A state at a charge of −3 isn't counted, since the whole cell rearranged. If it is counted, then by r²SCAN's own states, at +1, 0, −1, −2 and −3, (−1/−3) lies 0.55 eV below the conduction-band bottom."], "on_the_method": {"known_error": "This sort of defect wasn't checked systematically, but donors' levels deeper than 0.1 eV were 0.4 eV from measured ones on average, and anion vacancies' 0.6 eV; formation energies were 0.5 eV off for Schottky and Frenkel pairs, nearly all in halides, and a like calculation of neutral oxygen vacancies was 0.8 eV off."}}, "run_times": {"this_property": ["Our DFT code, r²SCAN single point (16 atoms, 48 k-points): 9 s on 4 vCPUs (Intel Xeon).", "Our DFT code, HSE06 single point with band energies (16 atoms, 30 k-points, bands at 2 k-points): 37 s on 16 vCPUs (Intel Xeon).", "Our DFT code, r²SCAN single point with band energies (16 atoms, 100 k-points, bands at 4 k-points): 13 s on 4 vCPUs (Intel Xeon).", "Our DFT code, r²SCAN DFPT Γ-point phonons, permittivity and Born charges with their ground state (16 atoms, 48 k-points, further k-points of its own for the field's response): 28 s on 16 vCPUs (AMD EPYC).", "pydefect, finite-size charge corrections, 20 runs: 2 to 4 s each on 4 vCPUs (Intel Xeon), summing to 50 s.", "Its runs, timed or not, include those on the perfect crystal, and any on an element, but not those behind its hull of competing phases."]}}